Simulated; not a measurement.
{"formula": "FePd2", "space_group": "Immm", "property": "plasma frequency and Fermi velocity", "method": {"name": "r²SCAN", "program": "The DFT code and BoltzTraP2 26.3.1", "known_error": "In our tests on 28 metals, its plasma frequencies missed the measured ones by 13% in the median and were mostly too high, most of all in the magnets Fe and FeSn, at 1.7 and 2.6 times the measured."}, "notes": ["BoltzTraP2 interpolated the bands from 711 irreducible k-points. The sums over the Fermi surface are at 300 K, without spin–orbit coupling. The plasma frequency is Drude's, unscreened. All electrons are taken to have one mean free path λ, which isn't calculated. Correlations that make electrons heavier are left out.", "These are the figures of the magnetic order that is given, and can change much with that order.", "The remaining notes are on the crystal's structure and ground state.", "r²SCAN can give a metal moments that are too large, or that the real one lacks, and can choose the wrong order."], "values": {"plasma_frequency_eV": 6.06, "rms_fermi_velocity_1e5_m_per_s": 6.54, "resistivity_times_mean_free_path_1e-16_ohm_m2": 10.4, "lowest_plasma_frequency_eV": 5.55, "highest_plasma_frequency_eV": 6.6, "resistivity_times_mean_free_path_along_best_axis_1e-16_ohm_m2": 8.62, "resistivity_times_mean_free_path_along_worst_axis_1e-16_ohm_m2": 14.2, "spin_polarisation_of_current_percent": 46}, "structure": {"cell": {"a": 2.814, "b": 3.544, "c": 8.553}, "sites": [["Fe", "2a", 0, 0, 0], ["Pd", "4i", 0, 0, 0.3413]], "relaxed_in": "r²SCAN", "starting_structure": "a calculated one from the Alexandria database"}, "ground_state": {"method": "r²SCAN", "program": "dft", "energy_above_hull_meV_per_atom": 0, "magnetic_order": "ferromagnetic"}, "notes_on_the_results": {"notes": ["The plasma frequency is 6.60 eV along a, 6.00 along b and 5.55 along c, with a root mean square of 6.06.", "The resistivity times λ is 8.62 × 10⁻¹⁶ Ω m² along a, 9.71 along b and 14.2 along c, with a harmonic mean of 10.4.", "The mean plasma frequency is 5.18 eV for the majority spin and 3.15 eV for the minority spin, which add in squares. In these sums the two spins have 0.12 and 0.34 states per eV and atom, with root-mean-square velocities of 10.9 and 3.95 × 10⁵ m/s. With one relaxation time, the current's spin polarisation is 46%, in favour of the majority spin."]}, "run_times": {"this_property": ["r²SCAN single point with band energies, 3 runs (3 atoms, 5,184 k-points, spin-polarised): from 14 s (bands at 308 k-points) to 20 s (bands at 711 k-points) on 16 vCPUs (AMD EPYC), summing to 51 s.", "BoltzTraP2, band interpolation and Boltzmann transport, 2 runs (3 atoms, 7 bands): 12 s (308 irreducible k-points) and 13 s (711 irreducible k-points) on 4 vCPUs (AMD EPYC).", "Together these used 15 vCPU-minutes."]}}